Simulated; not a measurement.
{"formula": "DyAsO4", "space_group": "I4_1/amd", "property": "Seebeck coefficient against doping and temperature", "of": {"carriers": "electrons"}, "method": {"name": "Boltzmann equation at a constant relaxation time, on r²SCAN's bands with spin–orbit coupling", "program": "VASP 6.6.1 and BoltzTraP2 26.3.1", "known_error": "In our only tests with gaps over 1 eV in r²SCAN, on three oxides and TiCoSb, whose gaps reach 2.2 eV, it fell short of all 14 measured coefficients, typically by a third."}, "notes": ["The bands are VASP's, with its own PAW files, since our DFT code can't give spin–orbit coupling with the PAW files that we made to hold 4f in the core. So their gap without the coupling can differ from the ground state's.", "BoltzTraP2 interpolated the bands from 120 k-points that symmetry leaves distinct, and misses further points near the edges by about 1 meV.", "Each mass is that of one parabolic band with as many electrons and the same conductivity or Seebeck coefficient.", "The values without an axis are for grains of all orientations side by side.", "While one sign of carrier conducts, the coefficient depends on how the relaxation time changes with energy, and not on its length. The second set of values has scattering in proportion to the density of states, which in doped crystals missed measurements by more, nearly always falling short, and sometimes had the wrong sign.", "The highest power factor is sought among the dopings of 10¹⁷ to 10²¹ per cm³ that give the coefficient the carriers' own sign, and leave the Fermi level within 0.5 eV of the gap.", "Doping only moves the Fermi level in the static crystal's bands, which is crude at 10²¹ per cm³. Phonon drag and polarons are left out, and whether the crystal can be so doped or so heated isn't calculated.", "The remaining notes are on the crystal's structure and ground state.", "Dy is calculated as trivalent, with its 4f electrons held in the core, so their moment and levels are left out. Its PAW file is pslibrary's, regenerated with an added f projector that was set by agreement with VASP.", "The gap in r²SCAN is usually too narrow, but the 4f levels that are left out, above all Pr's and Tb's, can really lie inside a wide gap, and make the real one narrower still."], "caution": "Some of these results are doubtful; see the notes after them.", "values": {"net_doping_per_cm3": [1e+18, 1e+19, 1e+20, 1e+21], "seebeck_coefficient_microvolt_per_K": {"300 K": [-393, -204, -64, null], "600 K": [-484, -289, -118, null], "900 K": [-539, -342, -161, null]}, "seebeck_coefficient_with_scattering_by_density_of_states_microvolt_per_K": {"300 K": [-343, -160, -39, null], "600 K": [-433, -240, -79, null], "900 K": [-485, -289, -112, null]}, "seebeck_coefficient_by_axis_microvolt_per_K": {"a": {"300 K": [-393, -204, -64, null], "600 K": [-484, -289, -118, null], "900 K": [-538, -342, -160, null]}, "c": {"300 K": [-393, -204, -64, null], "600 K": [-484, -289, -119, null], "900 K": [-540, -343, -162, null]}}, "conductivity_over_relaxation_time_1e18_per_ohm_m_s": {"300 K": [0.06, 0.59, 5.6, null], "600 K": [0.057, 0.57, 5.4, null], "900 K": [0.055, 0.55, 5.2, null]}, "conductivity_over_relaxation_time_by_axis_1e18_per_ohm_m_s": {"a": {"300 K": [0.058, 0.57, 5.4, null], "600 K": [0.055, 0.55, 5.2, null], "900 K": [0.053, 0.53, 5.0, null]}, "c": {"300 K": [0.064, 0.63, 5.9, null], "600 K": [0.061, 0.61, 5.8, null], "900 K": [0.059, 0.59, 5.6, null]}}, "fermi_level_above_the_conduction_band_bottom_eV": {"300 K": [-0.05, 0.02, 0.16, null], "600 K": [-0.16, -0.04, 0.15, null], "900 K": [-0.29, -0.11, 0.12, null]}, "conductivity_mass_in_electron_masses": {"300 K": [0.47, 0.47, 0.51, null], "600 K": [0.49, 0.49, 0.52, null], "900 K": [0.51, 0.52, 0.54, null]}, "seebeck_mass_in_electron_masses": {"300 K": [0.46, 0.46, 0.47, null], "600 K": [0.47, 0.47, 0.48, null], "900 K": [0.47, 0.48, 0.48, null]}, "highest_power_factor_over_relaxation_time_1e10_W_per_m_K2_s": {"300 K": 2.8, "600 K": 7.6, "900 K": 14}, "doping_at_that_power_factor_per_cm3": {"300 K": 3e+19, "600 K": 8e+19, "900 K": 1e+20}, "seebeck_coefficient_at_that_power_factor_microvolt_per_K": {"300 K": -130, "600 K": -135, "900 K": -135}, "gap_of_these_bands_eV": 4.76}, "structure": {"origin_choice": 2, "cell": {"a": 7.058, "c": 6.285}, "sites": [["Dy", "4a", 0, 0.75, 0.125], ["As", "4b", 0, 0.25, 0.375], ["O", "16h", 0, 0.0684, 0.2005]], "relaxed_in": "r²SCAN", "starting_structure": "a measured one from the Crystallography Open Database"}, "ground_state": {"method": "r²SCAN", "program": "our DFT code", "energy_above_hull_meV_per_atom": 0, "magnetic_order_without_4f_moments": "none"}, "notes_on_the_results": {"notes": ["The bands have a gap of 4.76 eV, against a gap of 4.76 eV without spin–orbit coupling. The 4f electrons of Dy are held in the core. That leaves out their moments, which would scatter the carriers, and their levels, which may lie in the gap and trap them.", "Within 0.3 eV of their bottom, the conduction bands have minima at Γ (one valley).", "A null Seebeck coefficient at one doping is where the Fermi level would lie over 0.5 eV beyond the gap, which wasn't calculated."]}, "run_times": {"this_property": ["VASP, r²SCAN single point, 2 runs (12 atoms): 66 s (3×3×3 k-mesh, light settings) and 2.8 min (5×5×5 k-mesh) on 4 vCPUs (AMD EPYC).", "VASP, r²SCAN single point with band energies (12 atoms, 4×4×4 k-mesh, bands at 79 k-points): 8.2 min on 4 vCPUs (AMD EPYC).", "VASP, r²SCAN+SOC single point with band energies, 3 runs (12 atoms, 4×4×4 k-mesh): from 6.7 min (bands at 16 k-points) to 16 min (bands at 96 k-points) on 16 vCPUs, summing to 30 min.", "BoltzTraP2, band interpolation and Boltzmann transport (12 atoms, 12 bands, 120 irreducible k-points): 5 s on 4 vCPUs (Intel Xeon).", "BoltzTraP2, band interpolation and search for valleys (12 atoms, 12 bands, 120 irreducible k-points): 2 s on 4 vCPUs (Intel Xeon).", "Together these used 8.8 vCPU-hours."]}}